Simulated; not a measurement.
{"formula": "MnTc2O8", "space_group": "C2/m", "property": "relaxed structure and formation energy", "method": {"name": "r²SCAN+rVV10", "program": "dft", "known_error": "On layered crystals in our tests, it missed measured formation enthalpies by 0.08 eV per atom and volumes by 1.9% on average. Its competing phases and elements may have used any of our builds. Put on one zero, their energies agreed within 0.13 meV per atom in nine of ten, but about one magnetic run in fifty ended in another state."}, "notes": ["A learned potential took the relaxation's first steps, and DFT finished it. No distortion of lower symmetry was looked for, except any that an order of spins or orbitals brings, so the crystal may be unstable against one.", "The hull is built from a list of measured and predicted phases of these elements, in the same method. Most of those were relaxed by a learned potential and then loosely by DFT, which in a few left the potential's cell as it was.", "In our tests the cohesive energies of 22 transition metals missed by 0.4 eV per atom on average, and a compound carries its elements' errors in proportion.", "The density takes Tc's mass number as 98.", "A label such as O1 counts that element's sites, in the structure's order.", "Technetium has no stable isotope, so this crystal is radioactive.", "Its gap is called direct or indirect in the zone of the magnetic cell, which is twice as large as the crystal's primitive cell and folds its bands.", "Without a U, the gap in r²SCAN+rVV10 of a compound with moments on an open d shell can be several times too narrow.", "r²SCAN+rVV10 can choose the wrong magnetic order, or give one to a crystal that really has none."], "values": {"formation_energy_eV_per_atom": -1.639, "energy_above_hull_meV_per_atom": 2, "cohesive_energy_eV_per_atom": 5.24, "band_gap_eV": 1.3, "gap_is_direct": false, "least_direct_gap_eV": 1.35, "density_g_per_cm3": 4.05, "volume_Å3_per_atom": 14.11, "magnetic_order": "antiferromagnetic", "kind_of_order_is_decided_in_this_method": true, "net_moment_μB_per_formula_unit": 0.0, "dimensions_of_bonding": 2, "is_polar": false, "nearest_neighbours_Å": {"Tc–O": 1.69, "Mn–O": 2.07}, "neighbours": {"Mn": "6 O (2 at 2.07 and 4 at 2.08 Å) [MnO₆ octahedron]", "Tc": "4 O (1 at 1.69 and 3 at 1.73 Å) [TcO₄ tetrahedron]", "O1": "1 Tc at 1.73 Å and 1 Mn at 2.07 Å (Tc–O–Mn 138°)", "O2": "1 Tc at 1.69 Å", "O3": "1 Tc at 1.73 Å and 1 Mn at 2.08 Å (Tc–O–Mn 168°)"}, "shortest_distances_of_other_pairs_Å": {"Mn–Tc": 3.55, "Tc–Tc": 3.93}, "lowest_mixture_of_other_formulas": [{"formula": "Tc18O49", "space_group": "P2/m", "share_of_atoms": 0.435, "formation_energy_eV_per_atom": -1.538, "structure_is_by_analogy": true}, {"formula": "Tc2O7", "space_group": "Pbca", "share_of_atoms": 0.292, "formation_energy_eV_per_atom": -1.387, "structure_is_from": "the Materials Project"}, {"formula": "MnO2", "space_group": "P4_2/mnm", "share_of_atoms": 0.273, "formation_energy_eV_per_atom": -2.078, "structure_is_from": "the Materials Project"}], "energy_above_that_mixture_meV_per_atom": 2}, "structure": {"cell": {"a": 9.768, "b": 5.844, "c": 5.44, "beta": 91.73}, "sites": [["Mn", "2a", 0, 0, 0], ["Tc", "4i", 0.3264, 0, 0.3052], ["O", "4i", 0.1497, 0, 0.2777], ["O", "4i", 0.3675, 0, 0.6094], ["O", "8j", 0.1126, 0.2547, 0.8305]], "relaxed_in": "r²SCAN+rVV10", "before_relaxation": {"source": "a guess, made by putting other elements into another crystal's structure, and relaxing or resizing it with learned potentials", "space_group": "P-3m1", "cell": {"a": 5.693, "c": 6.599}, "sites": [["Mn", "1a", 0, 0, 0], ["Tc", "2d", "1/3", "2/3", 0.2756], ["O", "2d", "1/3", "2/3", 0.5312], ["O", "6i", 0.1696, 0.8304, 0.1861]]}}, "notes_on_the_results": {"notes": ["The crystal's relaxation began in space group P-3m1 with 11 atoms in the primitive cell, and didn't keep that symmetry.", "Through its 6 O, Mn shares corners with 6 Tc. Through its 4 O, Tc shares corners with 3 Mn.", "The strongest bonds, judged by their lengths, form layers, and the shortest contact between those is O–O at 2.88 Å.", "The formation energy is relative to antiferromagnetic δ-Mn (lower in r²SCAN+rVV10 than its usual form), hcp Tc and O₂ molecules.", "No other structure of this formula was found to lie lower."]}, "run_times": {"relaxation_and_ground_state": ["The learned potential PET-OMat, first guess at the structure, which DFT may not use (11 atoms): 9 s on 4 vCPUs (Intel Xeon).", "r²SCAN+rVV10 single point, 6 runs (spin-polarised): from 10 s (11 atoms, 180 k-points, light settings) to 20 s (11 atoms, 6×6×6 k-mesh, light settings) on 4 vCPUs (Intel Xeon), summing to 86 s.", "r²SCAN+rVV10 single point, 9 runs (22 atoms, spin-polarised, light settings): from 8 s (32 k-points) to 17 s (72 k-points) on 16 vCPUs (Intel Xeon), summing to 1.8 min.", "r²SCAN+rVV10 relaxation, 11 runs (spin-polarised): from 5 s (11 atoms, 4×4×4 k-mesh, 2 steps) to 33 s (22 atoms, 192 k-points, 2 steps) on 16 vCPUs, summing to 3.1 min.", "r²SCAN+rVV10 single point with band energies, 3 runs (22 atoms, 192 k-points, spin-polarised): from 30 s (bands at 24 k-points) to 45 s (bands at 83 k-points) on 16 vCPUs (Intel Xeon), summing to 2.0 min.", "Together these used 1.9 vCPU-hours."]}}